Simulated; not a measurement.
{"material": "amorphous Ge₃₄As₃₀Se₃₆", "family": "selector and phase-change alloys", "design": {"base": "Se", "second": "As", "second_percent": 30, "third": "Ge", "third_percent": 34, "fourth": null, "fourth_percent": 0}, "nominal_atomic_percent": {"As": 30.0, "Ge": 34.0, "Se": 36.0}, "method": "One cell of this glass, which learned potentials quenched from the melt and DFT then relaxed. One cell's values scatter about the glass's. The melts were cooled under a load, which was chosen to bring six trial glasses near their measured densities. So fast a quench leaves more disorder than a real glass has, and the composition may really crystallise or unmix. VASP then calculated the cells in r²SCAN+rVV10 at one k-point, without spin. A cell counts as relaxed if no force is over 0.15 eV/Å. A learned potential proposes how the ions follow a strain or a field, and directions in which it slides are pinned. That can leave one cell's modulus a fifth too high. The moduli are Voigt's averages, an upper bound. Neighbours are counted within 0.4 Å of the sum of their covalent radii but not across four-membered rings, and their means are over the atoms. The mean bond length averages each kind of bond's median. The formation energy is from the elements' crystals and molecules, whose runs had their own cutoff and k-meshes, with no correction. The electrons' responses are plain r²SCAN's. The spectrum is of independent electrons on a finer mesh, with the empty bands raised by HSE06's shift. Tauc's line is fitted where α is 100,000 to 400,000 per cm. The index is at 1550 nm, from that spectrum alone. The index leaves out the defects' absorption, below the Tauc gap or under 0.25 eV in r²SCAN. A nearly gapless cell's index can be a fifth from the others'.", "check_against_measurements": {"summary": "Against measurements on chalcogenide films and glasses, this method's mean error, and its root-mean-square error in a change, were: density 3% low and 4% (32 cases, and 1 with no value); Young's modulus 14% low and 20% (32 cases); index 7% high and 11% (18 cases); dielectric constant κ 4% high and 24% (8 cases, and 2 with no value); Tauc gap 22% low and 29% (27 cases). Over amorphous materials of all sorts, they were 1% high and 2% for 50 bond lengths, and 1% high and 13% for 53 coordination numbers. Between like materials the Tauc gap did no better than predicting no change. There were too few cases to judge dielectric constant κ. No formation energy or thermal conductivity was compared.", "properties": {"density": {"bar": "met", "least_change_taken_as_resolved": "10%"}, "Young's modulus": {"bar": "missed, with an error in a change of 20%, against a bar of 13% and 44% for predicting no change", "least_change_taken_as_resolved": "22%"}, "refractive index": {"bar": "missed, with an error in a change of 11%, against a bar of 3.5% and 22% for predicting no change", "least_change_taken_as_resolved": "13%"}, "mean bond length": {"bar": "missed, with an error in a change of 2.7% among films, against a bar of 2% and 22% for predicting no change", "least_change_taken_as_resolved": "4%"}, "mean coordination number": {"bar": "missed, with an error in a change of 13% (15% among films), against a bar of 10% and 69% for predicting no change", "least_change_taken_as_resolved": "17%"}}, "failed": {"Tauc gap, between like materials": "an error in a change of 29%, against a bar of 9% and 24% for predicting no change"}}, "atoms_in_the_cell": {"As": 30, "Ge": 34, "Se": 36}, "density_g_per_cm3": 4.733, "youngs_modulus_gpa": 28.155, "mean_coordination": 3.0, "mean_bond_length_angstrom": 2.458, "formation_energy_ev_per_atom": -0.047, "bulk_modulus_gpa": 25.204, "shear_modulus_gpa": 10.715, "failures": [], "structure_from_the_learned_potential": {"cubic_cell_side_angstrom": 13.781, "positions_angstrom": {"As": [[12.424, 10.401, 9.923], [13.364, 1.816, 8.513], [1.373, 1.778, 10.266], [0.554, 13.478, 11.365], [13.091, 8.356, 1.671], [10.18, 1.081, 3.847], [4.122, 4.578, 5.812], [1.501, 0.839, 7.224], [2.105, 7.763, 4.83], [0.486, 5.898, 4.682], [3.426, 7.566, 2.778], [1.6, 4.947, 0.816], [1.804, 11.981, 9.877], [8.59, 2.943, 3.16], [0.281, 3.345, 11.869], [5.733, 7.731, 3.622], [3.547, 5.149, 2.304], [6.758, 10.522, 0.073], [5.651, 3.804, 13.682], [8.829, 9.331, 3.517], [7.525, 2.816, 5.645], [5.07, 2.25, 5.782], [11.196, 12.958, 11.19], [0.985, 2.444, 3.232], [9.002, 12.921, 2.841], [12.319, 11.593, 7.726], [6.399, 2.658, 9.278], [8.743, 1.673, 11.099], [0.996, 9.732, 10.261], [8.678, 12.985, 11.03]], "Ge": [[13.263, 7.509, 6.947], [1.925, 12.965, 13.376], [0.399, 9.14, 3.741], [2.26, 4.315, 4.213], [11.292, 5.409, 6.889], [0.872, 0.646, 4.897], [8.554, 9.129, 0.997], [7.537, 2.238, 13.148], [0.622, 5.371, 10.465], [8.136, 12.553, 13.381], [0.703, 11.649, 3.216], [11.896, 8.248, 8.922], [2.273, 6.967, 13.368], [1.511, 8.832, 7.919], [6.284, 5.555, 4.82], [10.956, 1.407, 12.144], [10.494, 4.404, 3.923], [5.046, 4.533, 9.947], [9.301, 6.31, 10.403], [3.507, 5.481, 8.099], [4.108, 11.857, 10.84], [8.788, 0.67, 5.868], [7.551, 4.106, 7.716], [3.003, 1.217, 2.606], [7.436, 12.339, 5.837], [11.326, 1.488, 0.817], [6.221, 6.109, 13.004], [13.705, 6.055, 2.289], [10.268, 6.65, 13.018], [4.472, 1.091, 8.483], [11.742, 13.681, 8.866], [6.87, 12.175, 8.952], [6.815, 10.713, 3.983], [0.889, 12.299, 7.613]], "Se": [[6.683, 6.248, 7.186], [11.864, 3.344, 5.565], [8.394, 10.904, 7.416], [12.883, 12.888, 4.535], [10.284, 12.879, 0.776], [1.185, 4.756, 8.215], [2.737, 12.929, 3.934], [9.701, 0.924, 8.057], [8.033, 6.701, 0.731], [5.514, 10.281, 9.917], [4.96, 0.247, 10.837], [10.306, 11.189, 3.886], [4.002, 3.713, 11.982], [2.417, 6.779, 11.015], [6.641, 0.376, 0.506], [3.159, 1.113, 0.26], [10.207, 9.15, 13.054], [12.414, 9.148, 5.323], [11.85, 3.277, 10.99], [5.373, 9.373, 5.306], [3.412, 11.145, 12.994], [9.743, 6.251, 5.148], [0.931, 8.913, 0.007], [0.091, 12.401, 1.009], [5.32, 12.894, 6.942], [2.252, 10.723, 6.538], [5.18, 1.884, 3.363], [12.38, 6.696, 10.739], [4.583, 7.719, 13.638], [9.671, 4.358, 8.836], [9.382, 3.104, 0.699], [5.524, 11.228, 2.0], [3.727, 7.849, 8.048], [6.59, 6.399, 10.612], [9.505, 8.103, 8.814], [11.677, 4.885, 1.85]]}}, "structure_relaxed_by_dft": {"cubic_cell_side_angstrom": 13.843, "positions_angstrom": {"As": [[12.417, 10.453, 9.859], [13.499, 1.795, 8.532], [1.396, 1.911, 10.318], [0.634, 13.637, 11.442], [13.172, 8.365, 1.65], [10.209, 1.069, 3.89], [4.151, 4.578, 5.82], [1.544, 0.803, 7.212], [2.102, 7.809, 4.825], [0.543, 5.901, 4.675], [3.507, 7.615, 2.794], [1.667, 4.998, 0.782], [1.766, 12.037, 9.947], [8.633, 2.946, 3.218], [0.115, 3.389, 11.974], [5.789, 7.771, 3.703], [3.602, 5.19, 2.269], [6.909, 10.518, 0.101], [5.73, 3.764, 13.729], [8.871, 9.35, 3.546], [7.613, 2.856, 5.655], [5.132, 2.274, 5.702], [11.427, 13.073, 11.227], [1.077, 2.431, 3.226], [9.022, 13.035, 2.797], [12.387, 11.661, 7.668], [6.302, 2.721, 9.286], [8.656, 1.47, 10.97], [0.89, 9.804, 10.347], [8.891, 12.812, 11.027]], "Ge": [[13.281, 7.447, 7.043], [2.034, 13.029, 13.427], [0.33, 9.176, 3.761], [2.349, 4.327, 4.184], [11.311, 5.415, 6.915], [0.82, 0.637, 4.894], [8.622, 9.004, 1.036], [7.594, 2.182, 13.075], [0.445, 5.526, 10.718], [8.29, 12.547, 13.396], [0.726, 11.676, 3.166], [11.888, 8.199, 9.038], [2.364, 7.016, 13.441], [1.455, 8.783, 8.023], [6.319, 5.586, 4.831], [10.893, 1.482, 12.012], [10.603, 4.392, 3.905], [5.024, 4.744, 9.96], [9.22, 6.361, 10.539], [3.107, 5.171, 8.23], [4.137, 11.911, 10.819], [8.827, 0.676, 5.927], [7.481, 4.187, 7.752], [3.085, 1.17, 2.66], [7.474, 12.411, 5.897], [11.332, 1.621, 0.621], [6.371, 6.111, 13.26], [13.816, 6.058, 2.283], [10.498, 6.502, 12.866], [4.425, 1.136, 8.531], [11.84, 13.728, 8.873], [6.927, 12.287, 8.989], [6.877, 10.752, 4.045], [0.917, 12.313, 7.647]], "Se": [[6.702, 6.338, 7.145], [11.975, 3.376, 5.569], [8.496, 11.007, 7.48], [12.911, 12.948, 4.402], [10.378, 12.993, 0.787], [0.437, 5.166, 8.391], [2.746, 12.99, 4.003], [9.856, 1.055, 8.058], [8.078, 6.61, 1.041], [5.533, 10.345, 9.876], [4.905, 0.281, 10.868], [10.309, 11.254, 3.848], [4.074, 3.794, 12.058], [2.399, 6.826, 11.082], [6.734, 0.292, 0.392], [3.232, 1.112, 0.298], [10.232, 9.018, 13.123], [12.428, 9.214, 5.313], [11.835, 3.385, 10.886], [5.333, 9.454, 5.333], [3.507, 11.208, 13.006], [9.779, 6.211, 5.117], [1.148, 9.0, 0.21], [0.171, 12.446, 0.933], [5.338, 12.98, 6.965], [2.275, 10.666, 6.666], [5.285, 1.867, 3.285], [12.526, 7.152, 11.241], [4.668, 7.754, 13.715], [9.527, 4.406, 9.026], [9.381, 3.163, 0.572], [5.639, 11.189, 2.007], [3.552, 7.583, 8.01], [6.765, 6.576, 10.896], [9.503, 8.186, 9.01], [11.8, 4.82, 1.844]]}}, "run_times": ["melt and quench on a learned NEP in LAMMPS, and an anneal on PET-MAD-S 1.6, 6 runs (100 atoms): 1,169 to 1,237 s each on 4 vCPUs (AMD EPYC).", "r²SCAN+rVV10 relaxation in VASP, 6 runs (100 atoms): 364 to 1,010 s each on 16 vCPUs (AMD EPYC).", "r²SCAN response to a field in VASP, 4 runs (100 atoms): 1,515 to 2,837 s each on 16 vCPUs (AMD EPYC, Intel Xeon).", "r²SCAN+rVV10 force constants in VASP, 4 runs (100 atoms): 293 to 805 s each on 16 vCPUs (AMD EPYC, Intel Xeon).", "r²SCAN+rVV10 elastic constants in VASP, 6 runs (100 atoms): 921 to 1,264 s each on 16 vCPUs (AMD EPYC).", "HSE06 levels in VASP, 4 runs (100 atoms): 172 to 192 s each on 16 vCPUs (AMD EPYC, Intel Xeon).", "r²SCAN optical spectrum in VASP, 4 runs (100 atoms): 429 to 791 s each on 16 vCPUs (AMD EPYC, Intel Xeon)."]}